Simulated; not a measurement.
{"formula": "PuHCl3", "space_group": "P-1", "property": "effective masses", "method": {"name": "r²SCAN+rVV10 without spin–orbit coupling or phonons, as the bare bands' conductivity masses, averaged over each edge's carriers at 300 K", "program": "The DFT code and BoltzTraP2 26.3.1"}, "notes": ["A carrier's mass is the harmonic mean over directions.", "The distance to the next band is the least at one k-point, among the states within 0.1 eV of the edge.", "A density-of-states mass is that of one band with both spins which would hold as many carriers.", "The moments are held in their order, which a real crystal may have lost at 300 K. Another order, even of nearly the same energy, can halve or double a heavy mass.", "Values are capped at 50 mₑ. A heavier mass is only rough, and the interpolation's noise can make it far too light.", "In reality an actinide's 5f bands are much changed by spin–orbit coupling and by correlation, which are left out, so the figures for any edge that is made of them are only a rough guide.", "Coordinates of k are in the reciprocal axes of the conventional cell.", "The remaining notes are on the crystal's structure and ground state.", "A partly filled 5f shell has several states in r²SCAN, and a calculation can end in one that is up to 0.1 eV per atom above the lowest, with another gap and another ranking of the magnetic orders. An order of the 5f electrons can distort a crystal far more here than it really does: in our tests it strained a cubic one by 3.5%.", "r²SCAN puts the filled 5f levels of plutonium too high and the empty ones too low, so the real gap may be much wider than r²SCAN's, as it was by 1.5 to 2 eV in our tests of three dioxides.", "With spin–orbit coupling a gap in r²SCAN+rVV10 is usually too narrow, so it needn't be nearer the real one than the gap without.", "r²SCAN+rVV10 can choose the wrong magnetic order, or give one to a crystal that really has none."], "caution": "Some of these results are doubtful; see the notes after them.", "values": {"electron_mass_mₑ": 21, "electron_masses_by_direction_mₑ": {"at 4° from a": 8.3, "at 6° from the normal to the ac plane": "over 50", "normal to the ab plane": "over 50"}, "electron_density_of_states_mass_mₑ": 9.0, "effective_density_of_conduction_states_at_300_K_per_cm3": 6.8e+20, "conduction_bottom_at": "Γ", "distance_to_the_next_conduction_band_of_its_spin_eV": 0.01, "distance_to_the_conduction_bottom_of_the_other_spin_eV": 1.63, "hole_mass_mₑ": 50, "hole_masses_by_direction_mₑ": {"at 4° from [1−10]": 23, "at 17° from [110]": "over 50", "at 2° from the normal to the ab plane": "over 50"}, "hole_density_of_states_mass_mₑ": 9.0, "effective_density_of_valence_states_at_300_K_per_cm3": 6.8e+20, "valence_top_at": "zone-boundary point k = (0, 0.5, 0.5)", "distance_to_the_next_valence_band_of_its_spin_eV": 0.0, "distance_to_the_valence_top_of_the_other_spin_eV": 2.18}, "structure": {"cell": {"a": 5.428, "b": 6.764, "c": 13.082, "alpha": 85.1, "beta": 86.17, "gamma": 76.21}, "sites": [["Pu", "2i", 0.1835, 0.2457, 0.4141], ["Pu", "2i", 0.3161, 0.2535, 0.0885], ["H", "2i", 0.0101, 0.5413, 0.1847], ["H", "2i", 0.0838, 0.5208, 0.8232], ["Cl", "2i", 0.0915, 0.0582, 0.2494], ["Cl", "2i", 0.1404, 0.378, 0.608], ["Cl", "2i", 0.2113, 0.6559, 0.9875], ["Cl", "2i", 0.2947, 0.8509, 0.5173], ["Cl", "2i", 0.3481, 0.1158, 0.8948], ["Cl", "2i", 0.462, 0.4032, 0.2579]], "relaxed_in": "r²SCAN+rVV10", "starting_structure": "a calculated one from the Alexandria database"}, "ground_state": {"method": "r²SCAN+rVV10", "program": "dft", "energy_above_hull_meV_per_atom": 56, "magnetic_order": "ferromagnetic", "kind_of_order_is_decided_in_this_method": false}, "notes_on_the_results": {"notes": ["The conduction band comes within 0.02 eV of its bottom at the zone-boundary point k = (0, 0.5, 0.5) too.", "Electrons, whose edge lies at Γ: 8.34 mₑ at 4° from a, 53 at 6° from the normal to the ac plane and 510 normal to the ab plane, with a harmonic mean of 21.3. Their band comes within 0.02 eV of that edge at the zone-boundary point k = (0, 0.5, 0.5), where the gap counts as direct. Their density-of-states mass, that of one band with both spins which would hold as many carriers as all their valleys do, is 8.98 mₑ. At the edge's own wavevector, the next band of its spin lies 0.08 eV higher. Among the states within 0.1 eV of the edge, that vertical distance falls to about 0.01 eV. The other spin's edge lies about 1.63 eV higher.", "Holes, whose edge lies at the zone-boundary point k = (0, 0.5, 0.5): 22.8 mₑ at 4° from [1−10], 67 at 17° from [110] and 530 at 2° from the normal to the ab plane, with a harmonic mean of 49.6. Their density-of-states mass, that of one band with both spins which would hold as many carriers as all their valleys do, is 9.00 mₑ. At the edge's own wavevector, the next band of its spin lies 0.10 eV lower. Among the states within 0.1 eV of the edge, that vertical distance falls to zero. The other spin's edge lies about 2.18 eV lower.", "HSE06 puts the valence top at Γ, so the holes' masses may differ from these.", "The gap of these bands, 0.75 eV, is well under HSE06's, 3.23, so their edges may be other states than the real ones, or have other shapes.", "The remaining notes are on the crystal's structure and ground state.", "The crystal's relaxation moved far from the starting structure.", "The crystal's relaxation began in space group P2/c with 20 atoms in the primitive cell, and didn't keep that symmetry.", "The ground state's moments on plutonium are the spins alone, without the orbital moments that spin–orbit coupling brings. The real moments on plutonium, and their order, may be quite different, or they may vanish.", "The magnetic order is undecided, since an order that lay near or below parallel spins in rougher runs has no final run on this structure."], "on_the_method": {"known_error": "We have no test on magnets or on bands as narrow as its electrons' and holes', whose masses depend strongly on the functional, and whose real carriers often hop as small polarons."}}, "run_times": {"this_property": ["r²SCAN+rVV10 single point with band energies, 5 runs (20 atoms, 72 k-points, spin-polarised): from 2.9 min (bands at 1 k-point) to 6.2 min (bands at 320 k-points) on 16 vCPUs (AMD EPYC), summing to 20 min.", "BoltzTraP2, band interpolation and Boltzmann transport (20 atoms, 17 bands, 110 irreducible k-points): 5 s on 4 vCPUs (AMD EPYC).", "Together these used 5.5 vCPU-hours."]}}